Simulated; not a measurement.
{"formula": "BN", "space_group": "F-43m", "property": "point defect", "of": {"defect": "interstitial H"}, "method": {"name": "HSE06 supercell at one k-point, with the atoms relaxed from where r²SCAN left them after a search in PBEsol, and corrected for its size, with r²SCAN's changes of energy in a larger supercell of 280 atoms", "program": "VASP 6.6.1, with our DFT code for the band gap and the permittivities, and pydefect 0.10.1 for the correction", "known_error": "Hydrogen's levels were 0.09 eV from measured ones on average in eight semiconductors, though in wide gaps it came out deep where a shallow state is also seen; those tests had no larger supercell and no relaxation in the hybrid."}, "notes": ["Charges from +1 to −1 were calculated, in a supercell of 128 atoms whose images lie 10.2 Å apart. There, at one mean-value k-point, away from Γ, VASP relaxed ten defect structures with PBEsol, and then, with r²SCAN, the best at each charge that the defect held. A relaxation stops, often at its first step in the second functional, once it is predicted to gain under 4 meV more in the first or 8 meV in the second, and that gain is counted. One that runs out of steps may have up to 50 meV left. The size correction (after Kumagai and Oba) uses a static permittivity of 6.9.", "Only the nearest neighbours are listed, so longer bonds may be left out.", "The remaining notes are on the crystal's structure and ground state.", "The measured crystal that matches it was made under high pressure, and may be only metastable at normal pressure.", "A real form can lie above another if it is made at high pressure or temperature. DFT can also misrank two forms, as r²SCAN puts rutile above anatase, and hcp Co above bcc.", "The gap in r²SCAN is typically 20 to 30% too narrow, by our tests."], "caution": "Some of these results are doubtful; see the notes after them.", "values": {"host_band_gap_eV": 5.8, "stable_charges": [1, -1], "transition_levels": [{"charges": "+1/-1", "above_valence_band_eV": 3.95, "below_conduction_band_eV": 1.84}]}, "structure": {"cell": {"a": 3.61}, "sites": [["B", "4a", 0, 0, 0], ["N", "4c", 0.25, 0.25, 0.25]], "relaxed_in": "r²SCAN", "starting_structure": "a measured one from the Crystallography Open Database"}, "ground_state": {"method": "r²SCAN", "program": "our DFT code", "energy_above_hull_meV_per_atom": 59, "magnetic_order": "none"}, "notes_on_the_results": {"notes": ["VASP then relaxed the perfect cell and three of the defect's structures in HSE06, on the same lattice. The perfect cell's atoms hardly moved. The valence-band top is the perfect cell's highest level, moved by r²SCAN's step from its k-point to the true top, and the gap of 5.8 eV is HSE06's by our DFT code.", "With r²SCAN, VASP also relaxed the states that are stable or nearly so in a larger supercell, of 280 atoms whose images lie 13.0 Å apart, and corrected them likewise. That changed their energies by −0.05 eV at +1, −0.01 eV at 0 and −0.08 eV at −1. HSE06 wasn't run in that cell, and its energies at those charges are given the same changes.", "As the Fermi level rises through the gap, the defect's charge goes from +1 to −1. (+1/−1) lies 3.95 eV above the valence-band top and 1.84 eV below the conduction-band bottom. It takes more than one electron at once (negative U), and there the charge 0 lies 0.15 eV higher.", "Counting from the valence-band top, the study from r²SCAN's energies, in the same gap, has (+1/−1) at 4.03 eV.", "At a charge of +1, it has 1 N at 1.02 Å. At a charge of −1, it has 1 B at 1.19 Å.", "The defect's own relaxation in HSE06 gained 0.01 eV at +1, 0.00 eV at 0 and 0.07 eV at −1.", "From H₂ gas at 1000 K and 1 bar, whatever else that would form, H⁺ costs 2.04 eV with the Fermi level at the valence-band top.", "The following capture's numbers are only for information, and aren't settled, since one of its two states isn't counted as stable. At a charge of −1 the defect can capture a hole from the valence-band top, which frees 3.80 eV. The atoms then move, by 1.2 amu^½ Å in mass-weighted distance, and give 1.65 eV to phonons, so the emission peaks at 2.15 eV. Of that relaxation, 0.17 eV is the correction for the cell's size, mostly for the ions' polarisation beyond it. The motion and its forces are only those within the cell. By the forces that set off that motion, the phonons' mean energy is 116 meV, and so the Huang–Rhys factor is 14. That makes the band 1.03 eV wide at half its height in the cold, and 1.04 eV at 300 K. The two states' parabolas cross 0.70 eV up, which is the classical barrier to capture without light. Any error in HSE06's gap passes into these energies. This capture is at the level (0/−1), 3.80 eV above the valence-band top and 2.00 eV below the conduction-band bottom. That isn't among the levels above, since the state at a charge of 0 misses being stable by 0.15 eV where it comes nearest. In that state, with one unpaired electron and 47% of the atoms' spin on one H, it has 4 B at 1.57 Å and 6 N at 1.84 Å.", "HSE06 often makes so wide a gap too narrow, by a few tenths of an eV or, in the widest, by over 2 eV, so levels may lie further from one edge or both than is given, and one just inside the true gap may be missed.", "The remaining notes are on the crystal's structure and ground state.", "The crystal lies 59 meV per atom above another structure of this formula, a measured one (COD 9008997) in space group P6_3/mmc, whose strongest bonds, judged by their lengths, form layers."]}, "run_times": {"this_property": ["Our DFT code, r²SCAN single point (2 atoms, 9×9×9 k-mesh): 5 s on 4 vCPUs (AMD EPYC).", "Our DFT code, HSE06 single point with band energies (2 atoms, 432 k-points, bands at 1 k-point): 8 s on 16 vCPUs (AMD EPYC).", "Our DFT code, r²SCAN single point with band energies (2 atoms, 11×11×11 k-mesh, bands at 4 k-points): 2 s on 4 vCPUs (Intel Xeon 6975P-C).", "Our DFT code, r²SCAN DFPT Γ-point phonons, permittivity and Born charges with their ground state (2 atoms, 9×9×9 k-mesh, 9×9×9 k-mesh for the density and further k-points of its own for the field's response): 5 s on 4 vCPUs (Intel Xeon 6975P-C).", "pydefect, finite-size charge corrections, 15 runs: 2 to 3 s each on 4 vCPUs, summing to 36 s.", "Its runs, timed or not, include those on the perfect crystal, and the semilocal search for the defect's structures."]}}